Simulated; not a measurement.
{"formula": "Rb5PtO2Se", "space_group": "P4/mmm", "property": "orbital make-up of the electronic states", "method": {"name": "r²SCAN+rVV10, with Löwdin's projections of the states", "program": "our DFT code", "known_error": "In our tests on 61 crystals, our DFT code and VASP agreed within 0.05 eV on a centre and 1 point on a share nine times in ten, but another choice of orbitals often changes a share by 10 to 60% of itself, and typically moves a centre by 0.1 eV, or by 0.3 for an early metal's d and 0.7 for a metal's p."}, "notes": ["Our DFT code projects the states on free atoms' orbitals, made orthogonal by Löwdin's method, and our own script averages over energy, so counts and shares are approximate.", "A shell's centre is the mean energy of the middle 80% of its filled states, over all its element's atoms, and its marks are the means around their 10% and 90% points. Its count includes its share of the bonds, so a formally empty shell has one too.", "What a shell has below the lowest energy that is counted, as in the 2s bands of N, O and F, is left out, so its count can be short.", "Energies are from the valence-band top, and states are counted down to −12 eV, or −17 for Rb 4p. A shell may have gaps between its marks, so its centre is a mean and needn't be a level. Weight in a distant band can pull a mark far out, and the centre too.", "The shares of the highest filled and the lowest empty state are means over any states that are degenerate with them. Those within 0.3 eV can differ, since a flatter band nearby can outweigh that state.", "The rest of the states lies in shells that aren't named, such as most elements' outer s, or in no orbital, as between the atoms. Most metals' empty p shells aren't projected on, so their neighbours' counts and shares take in part of that weight.", "These states are calculated without spin–orbit coupling, which would split Pt 5d, Rb 4p and Se 4p.", "The remaining notes are on the crystal's structure and ground state.", "Without a U, the gap in r²SCAN+rVV10 of a compound with moments on an open d shell can be several times too narrow.", "The magnetic orders were compared without spin–orbit coupling, which is strong on Pt, and can change which is lowest.", "r²SCAN+rVV10 can choose the wrong magnetic order, or give one to a crystal that really has none."], "caution": "The crystal's structure or ground state is in some doubt; see the notes after the results.", "values": {"filled_shells": {"Rb 4p": {"electrons_per_atom": 6.0, "centre_eV": -12.21, "lower_mark_eV": -12.7, "upper_mark_eV": -11.8}, "Pt 5d": {"electrons_per_atom": 8.6, "centre_eV": -2.78, "lower_mark_eV": -5.2, "upper_mark_eV": -0.7}, "O 2p": {"electrons_per_atom": 5.1, "centre_eV": -3.44, "lower_mark_eV": -5.7, "upper_mark_eV": -1.1}, "Se 4p": {"electrons_per_atom": 5.3, "centre_eV": -1.92, "lower_mark_eV": -2.1, "upper_mark_eV": -1.8}}, "shares_within_0.3_eV_of_the_valence_band_top_percent": {"Pt 5d": 49, "O 2p": 47, "the rest": 4}, "shares_within_0.3_eV_of_the_conduction_band_bottom_percent": {"Pt 5d": 51, "O 2p": 44, "the rest": 5}, "shares_of_the_highest_filled_state_percent": {"O 2p": 51, "Pt 5d": 46, "the rest": 3}, "shares_of_the_lowest_empty_state_percent": {"Pt 5d": 52, "O 2p": 43, "the rest": 6}}, "structure": {"cell": {"a": 5.523, "c": 9.242}, "sites": [["Rb", "1a", 0, 0, 0], ["Rb", "4i", 0, 0.5, 0.2617], ["Pt", "1b", 0, 0, 0.5], ["O", "2g", 0, 0, 0.2913], ["Se", "1c", 0.5, 0.5, 0]], "relaxed_in": "r²SCAN+rVV10", "starting_structure": "a calculated one from the Alexandria database"}, "ground_state": {"method": "r²SCAN+rVV10", "program": "our DFT code", "energy_above_hull_meV_per_atom": 0, "magnetic_order": "antiferromagnetic"}, "notes_on_the_results": {"notes": ["The highest energy at which Rb 4p holds most of the states is −11.73 eV, with no empty range between that and the next filled states.", "The remaining notes are on the crystal's structure and ground state.", "In its magnetic order, a distortion strains the crystal by up to 0.3% and shifts atoms by up to 0.05 Å, which is averaged out in the structure that is given."]}, "run_times": {"this_property": ["Our DFT code, r²SCAN+rVV10 single point with density of states (18 atoms, 54 k-points, 360-point k-mesh for the density of states, spin-polarised): 68 s on 16 vCPUs (Intel Xeon)."]}}